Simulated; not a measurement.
{"formula": "Ba3Al4O9", "space_group": "P-1", "property": "vacancy", "of": {"defect": "Ba vacancy", "site": ["Ba", "2i", 0.3032, 0.2176, 0.4627], "charge": 0}, "method": {"name": "r²SCAN supercell, relaxed in a fixed cell", "program": "dft", "known_error": "In 25 pure metals the vacancy's energy was 0.3 eV from the measured one on average and up to 1.1 eV off, and five vacancies other than O's in compounds with a gap were 0.2 to 1.1 eV too low; no alloy or metallic compound was checked, and of magnetic compounds only two oxides, whose O vacancies were 0.3 and 0.9 eV too high."}, "notes": ["It is in a supercell of 96 atoms that repeats every 12.1 Å.", "In the compound the chemical potential of Ba is at most its element's, and wherever it is lower, the vacancy costs less by as much.", "Only the neutral defect was calculated, though in a crystal with a gap a charged one may cost less.", "An element's sites are numbered in the order in which the structure lists them.", "The remaining notes are on the crystal's structure and ground state.", "The gap in r²SCAN is typically 20 to 30% too narrow, by our tests."], "caution": "Some of these results are doubtful; see the notes after them.", "structure": {"cell": {"a": 6.934, "b": 8.154, "c": 9.764, "alpha": 85.05, "beta": 73.61, "gamma": 73.7}, "sites": [["Ba", "2i", 0.0485, 0.0545, 0.1945], ["Ba", "2i", 0.1764, 0.5607, 0.1523], ["Ba", "2i", 0.3032, 0.2176, 0.4627], ["Al", "2i", 0.2607, 0.7221, 0.433], ["Al", "2i", 0.3338, 0.5581, 0.7323], ["Al", "2i", 0.414, 0.1848, 0.8057], ["Al", "2i", 0.4339, 0.8225, 0.9112], ["O", "2i", 0.0386, 0.7902, 0.371], ["O", "2i", 0.2044, 0.6995, 0.6196], ["O", "2i", 0.2317, 0.382, 0.7913], ["O", "2i", 0.2809, 0.0292, 0.8796], ["O", "2i", 0.2953, 0.6813, 0.8825], ["O", "2i", 0.3101, 0.2308, 0.1939], ["O", "2i", 0.3985, 0.5183, 0.3546], ["O", "2i", 0.4162, 0.7982, 0.0947], ["O", "2i", 0.4236, 0.8656, 0.3731]], "relaxed_in": "r²SCAN", "starting_structure": "a guess, made by putting other elements into another crystal's structure, and relaxing or resizing it with learned potentials"}, "values": {"formation_energy_with_its_atom_put_in_its_element_eV": 9.38, "the_same_with_no_atom_moved_eV": 10.27, "element_as": "bcc Ba (space group Im-3m)", "change_of_net_moment_muB": 2.0}, "ground_state": {"method": "r²SCAN", "program": "dft", "energy_above_hull_meV_per_atom": 0, "magnetic_order": "none"}, "notes_on_the_results": {"notes": ["Of the sites that DFT relaxed, the cheapest is Ba3.", "Relaxing moves the nearest atoms: 5 O by 0.10 to 0.28 Å outwards.", "The crystal's gap in r²SCAN is 4.42 eV, and the vacancy leaves 2.0 empty states in it, about 0.5 eV above the valence band.", "Many real oxides, nitrides and halides trap a hole on one or two anions beside a cation's vacancy, and a functional without exact exchange tends to spread it. So such a vacancy's empty levels may lie much deeper in the gap, and nothing here shows that it is a shallow acceptor.", "A learned potential (PET-OMat) gave DFT its first guesses, and found no other low minimum by pushing the atoms around this vacancy. From the undistorted crystal, DFT reached the same energy. Ten further starting structures for DFT had a new bond between two of the vacancy's anions. Those gave no clearly lower form. Also relaxed: Ba2 from its first guess, 0.68 eV higher (its largest move is O's 0.38 Å); Ba1 from its first guess, 0.81 eV higher (its largest move is O's 0.27 Å); Ba3 from a starting structure with bonded anions, 1.02 eV higher (its largest move is O's 1.50 Å, its shortest new contact is O–O at 1.51 Å and its highest filled level lies about 0.6 eV above the valence band); Ba3 from a starting structure with bonded anions, 1.04 eV higher; Ba2 from a starting structure with bonded anions, 1.40 eV higher; Ba1 from a starting structure with bonded anions, 1.56 eV higher; Ba2 from a starting structure with bonded anions, 1.61 eV higher; Ba2 from a starting structure with bonded anions, 1.80 eV higher; Ba2 from a starting structure with bonded anions, 2.44 eV higher; Ba1 from a starting structure with bonded anions, 2.74 eV higher; Ba1 from a starting structure with bonded anions, 3.69 eV higher."]}, "run_times": {"this_property": ["The learned potential PET-OMat, relaxations of a supercell with a vacancy (95 atoms, 3 defect positions): 4.0 min on 16 vCPUs (AMD EPYC).", "r²SCAN relaxation in a fixed cell, 22 runs (8 k-points): from 49 s (96 atoms, 6 steps) to 5.6 min (95 atoms, spin-polarised, 11 steps) on 16 vCPUs, summing to 46 min.", "r²SCAN single point, 45 runs: from 9 s (32 atoms, 24 k-points) to 3.3 min (95 atoms, 18 k-points, spin-polarised) on 16 vCPUs (AMD EPYC), summing to 57 min.", "Together these used 29 vCPU-hours.", "Its runs, timed or not, include those on the perfect crystal, but not any shared ones behind its element's energy."]}}